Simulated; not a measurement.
{"formula": "Na2Sn3F8", "space_group": "P1", "property": "orbital make-up of the electronic states", "method": {"name": "r²SCAN, with Löwdin's projections of the states", "program": "our DFT code", "known_error": "In our tests on 61 crystals, our DFT code and VASP agreed within 0.05 eV on a centre and 1 point on a share nine times in ten, but another choice of orbitals often changes a share by 10 to 60% of itself, and typically moves a centre by 0.1 eV, or by 0.3 for an early metal's d and 0.7 for a metal's p."}, "notes": ["Our DFT code projects the states on free atoms' orbitals, made orthogonal by Löwdin's method, and our own script averages over energy, so counts and shares are approximate.", "A shell's centre is the mean energy of the middle 80% of its filled states, over all its element's atoms, and its marks are the means around their 10% and 90% points. Its count includes its share of the bonds, so a formally empty shell has one too.", "What a shell has below the lowest energy that is counted, as in the 2s bands of N, O and F, is left out, so its count can be short.", "Energies are from the valence-band top, and states are counted down to −12 eV, or −17 for Sn 5s. A shell may have gaps between its marks, so its centre is a mean and needn't be a level. Weight in a distant band can pull a mark far out, and the centre too.", "The shares of the highest filled and the lowest empty state are means over any states that are degenerate with them. Those within 0.3 eV can differ, since a flatter band nearby can outweigh that state.", "The rest of the states lies in shells that aren't named, such as most elements' outer s, or in no orbital, as between the atoms. Most metals' empty p shells aren't projected on, so their neighbours' counts and shares take in part of that weight.", "These states are calculated without spin–orbit coupling, which would split Sn 5p.", "The remaining notes are on the crystal's structure and ground state.", "The gap of a halide in r²SCAN is typically 25 to 35% too narrow, by our tests."], "structure": {"cell": {"a": 4.434, "b": 5.877, "c": 9.029, "alpha": 76.82, "beta": 80.81, "gamma": 86.52}, "sites": [["Na", "1a", 0, 0, 0], ["Na", "1a", 0.1915, 0.5728, 0.8044], ["Sn", "1a", 0.4407, 0.3808, 0.14], ["Sn", "1a", 0.631, 0.1359, 0.6701], ["Sn", "1a", 0.9173, 0.7377, 0.4162], ["F", "1a", 0.3775, 0.6976, 0.9917], ["F", "1a", 0.4468, 0.2236, 0.9519], ["F", "1a", 0.5101, 0.7271, 0.5638], ["F", "1a", 0.7064, 0.9121, 0.2322], ["F", "1a", 0.9078, 0.3926, 0.0517], ["F", "1a", 0.9153, 0.9011, 0.787], ["F", "1a", 0.9428, 0.0657, 0.4702], ["F", "1a", 0.9361, 0.3789, 0.6839]], "relaxed_in": "r²SCAN", "starting_structure": "a calculated one from the Alexandria database"}, "values": {"filled_shells": {"Sn 5s": {"electrons_per_atom": 1.7, "centre_eV": -3.23, "lower_mark_eV": -7.1, "upper_mark_eV": -0.2}, "Sn 5p": {"electrons_per_atom": 0.9, "centre_eV": -3.12, "lower_mark_eV": -5.0, "upper_mark_eV": -0.4}, "F 2p": {"electrons_per_atom": 5.7, "centre_eV": -3.74, "lower_mark_eV": -5.5, "upper_mark_eV": -2.6}}, "shares_within_0.3_eV_of_the_valence_band_top_percent": {"Sn 5s": 50, "F 2p": 32, "Sn 5p": 16, "the rest": 1}, "shares_within_0.3_eV_of_the_conduction_band_bottom_percent": {"Sn 5p": 80, "F 2p": 10, "Sn 5s": 1, "the rest": 9}, "shares_of_the_highest_filled_state_percent": {"Sn 5s": 49, "F 2p": 33, "Sn 5p": 17, "the rest": 1}, "shares_of_the_lowest_empty_state_percent": {"Sn 5p": 80, "F 2p": 10, "the rest": 10}}, "ground_state": {"method": "r²SCAN", "program": "our DFT code", "energy_above_hull_meV_per_atom": 66, "magnetic_order": "none"}, "run_times": {"this_property": ["Our DFT code, r²SCAN single point with density of states (13 atoms, 90 k-points, 910-point k-mesh for the density of states): 36 s on 16 vCPUs (AMD EPYC)."]}}